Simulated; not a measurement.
{"formula": "TiPd2", "space_group": "I4/mmm", "property": "surface energy and work function", "of": {"face": "(1 0 1)", "termination": "Pd, with Ti at 1.04 Å beneath it as cut"}, "method": {"name": "r²SCAN on a slab", "program": "dft", "known_error": "In our r²SCAN tests, work functions were 0.2 eV too low on average and up to 0.7 (37 faces of 16 crystals), and five elements' mean surface energies within 21% of measurement; compounds' are untested."}, "notes": ["The surface stress is rough: in our test on one face of a metal, it went from 0.8 to 1.9 N/m with the mesh and the thickness.", "The slab is bare and stoichiometric. A learned potential (PET-OMat) chose its cut and starting positions, from which r²SCAN relaxed it. A reconstruction may have been missed, and no other thickness was tried."], "values": {"surface_energy_J_per_m2": 2.01, "work_function_eV": 4.47, "tensile_surface_stress_averaged_over_directions_N_per_m": 2.9, "outer_atoms_move_out_from_slab_middle_A": {"Pd": -0.04}}, "structure": {"cell": {"a": 3.244, "c": 8.681}, "sites": [["Ti", "2a", 0, 0, 0], ["Pd", "4e", 0, 0, 0.3429]], "relaxed_in": "r²SCAN", "starting_structure": "a calculated one from the Materials Project", "slab": {"atoms": 15, "thickness_A": 15.2, "surface_cell": {"a": 3.24, "b": 4.91, "gamma": 109.3}}}, "ground_state": {"method": "r²SCAN", "program": "dft", "energy_above_hull_meV_per_atom": 0, "magnetic_order": "none"}, "notes_on_the_results": {"notes": ["The cut breaks 26.6 Ti–Pd (2.67 Å), 20.0 Pd–Pd (2.73 to 2.80 Å) and 6.7 Ti–Ti (3.24 Å) bonds per nm², for the two new faces together."]}, "run_times": {"this_property": ["The learned potential PET-OMat, first guess at the structure, which DFT may not use (3 atoms): 15 s on 4 vCPUs (AMD EPYC).", "The learned potential PET-OMat, screening and relaxations of candidate slabs, 3 runs (at most 112 atoms): from 22 s (1 face) to 71 s (12 faces) on 16 vCPUs, summing to 2.0 min.", "r²SCAN relaxation in a fixed cell, 3 runs (cell with vacuum, 4 steps): from 37 s (12 atoms, 144 k-points) to 91 s (15 atoms, 144 k-points) on 16 vCPUs, summing to 2.8 min.", "r²SCAN single point, 4 runs: from 17 s (3 atoms, 4,335 k-points) to 41 s (12 atoms, 289 k-points, cell with vacuum) on 4 vCPUs (AMD EPYC), summing to 1.9 min.", "r²SCAN single point, 2 runs (cell with vacuum): 19 s (15 atoms, 289 k-points) and 38 s (21 atoms, 144 k-points) on 16 vCPUs.", "Together these used 1.7 vCPU-hours.", "These runs were for 3 cuts of its faces together."]}}